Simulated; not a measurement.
{"formula": "AcPSe", "space_group": "I4mm", "property": "band gap", "method": {"name": "HSE06, without phonons or spin–orbit coupling, but for the values that name the coupling", "program": "dft", "known_error": "In our tests on 27 semiconductors to which it gave under 1 eV, HSE06 missed the measured gap by 0.2 eV on average."}, "notes": ["HSE06's band edges were sought on its k-mesh, at points where the ground state's bands lie at or near their edges, and where its own levels pointed to a narrower gap. So a place that symmetry doesn't fix is usually taken from those bands, and is only rough.", "The change that spin–orbit coupling makes to the gap is from HSE06 made self-consistent with it.", "Coordinates of k are in the reciprocal axes of the conventional cell."], "caution": "The crystal's structure or ground state is in some doubt; see the notes after the results.", "values": {"band_gap_eV": 0.62, "gap_type": "indirect, but nearly direct", "valence_top_at": "zone-boundary point k = (0.5, 0.5, 0.5)", "conduction_bottom_at": "near k = (0.51, 0, 0.04)", "least_direct_gap_eV": 0.64, "least_direct_gap_at": "zone-boundary point k = (0.5, 0.5, 0)", "band_gap_with_spin_orbit_eV": 0.62, "least_direct_gap_with_spin_orbit_eV": 0.65}, "structure": {"cell": {"a": 6.053, "c": 17.831}, "sites": [["Ac", "2a", 0, 0, 0], ["Ac", "2a", 0, 0, 0.474], ["Ac", "4b", 0, 0.5, 0.2102], ["P", "8c", 0.187, 0.187, 0.8493], ["Se", "2a", 0, 0, 0.1756], ["Se", "2a", 0, 0, 0.6558], ["Se", "4b", 0, 0.5, 0.0314]], "relaxed_in": "r²SCAN+rVV10", "starting_structure": "a guess, made by putting other elements into another crystal's structure, and relaxing or resizing it with learned potentials"}, "ground_state": {"method": "r²SCAN+rVV10", "program": "dft", "energy_above_hull_meV_per_atom": 10, "band_gap_eV": 0.15, "band_gap_with_spin_orbit_eV": 0.16, "magnetic_order": "none"}, "notes_on_the_results": {"notes": ["The coupling changes the ground state's gap by at most a third, and on average narrows its direct gaps by under a third of the least one, so the bands are taken not to be inverted by it.", "The remaining notes are on the crystal's structure and ground state.", "The crystal lies 10 meV per atom above another structure of this formula, one from Alexandria in space group Pnma."]}, "run_times": {"this_property": ["HSE06 single point with band energies, 6 runs (12 atoms): from 22 s (3×3×3 k-mesh, bands at 5 k-points) to 45 s (32 k-points, bands at 4 k-points) on 32 vCPUs (Intel Xeon), summing to 3.3 min.", "HSE06+SOC single point with band energies, 2 runs (12 atoms, 32 k-points): 5.8 h (bands at 4 k-points) and 6.2 h (bands at 3 k-points) on 8 vCPUs (Intel Xeon).", "Together these used 97 vCPU-hours."]}}